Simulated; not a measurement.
{"title": "Selective deposition: Ru(EtCp)₂ [bis(ethylcyclopentadienyl)ruthenium] on a layer of the inhibitor AcOH [acetic acid] on bare Mo(110)", "layer": {"each_molecule_binds_by": "AcOH → C₂H₃O* + O* + ½ H₂", "molecules_in_the_full_cell": 6, "molecules_per_nm2": 3.9, "note": "The layer is taken as given here, whether or not it would form and last at a process's temperature."}, "notation": "A star marks what is bound to the surface, and an inhibitor's group is written as its formula in square brackets.", "series": [{"series": "Selective deposition: Ru(EtCp)₂ [bis(ethylcyclopentadienyl)ruthenium] on a layer of AcOH [acetic acid] on each surface", "what_changes": "the surface"}, {"series": "Selective deposition: each precursor on a layer of AcOH [acetic acid] on bare Mo(110)", "what_changes": "the precursor"}, {"series": "Selective deposition: Ru(EtCp)₂ [bis(ethylcyclopentadienyl)ruthenium] on a layer of each inhibitor on bare Mo(110)", "what_changes": "the inhibitor"}], "method": {"slab": "The slab was cut from the bulk crystal, with 4 atomic layers. The lowest 2 are held at the bulk's places. Its pattern was then repeated in a wider cell. Learned potentials proposed the layer's packing. For this record DFT relaxed all but the 44 held atoms of the slab's 130 (Mo₈₈C₁₂H₁₈O₁₂), in a periodic cell of 12.96 by 13.34 Å at 117° (1.54 nm²) that is 27.5 Å high. Those atoms and that height are the full layer's.", "dft": "Plane-wave PAW DFT, with a cutoff of 540 eV (around which the plane waves fade out), a 2×2 mesh of k-points shifted from Γ by 0.5 and 0.5 of a step, Gaussian smearing of 0.2 eV and a dipole correction. Each gas is one molecule in a box, at the same cutoff. Structures were converged on r²SCAN+rVV10's own forces, to 0.05 eV/Å, or at worst 0.1, unless a doubt says otherwise, by our optimiser, in which a learned potential only chooses the next point. Each energy is then a single point with a search for lower electronic states, magnetic ones included. The values in optB88-vdW and rev-vdW-DF2 are such single points on r²SCAN+rVV10's structures, and not those methods' own minima or saddles.", "search": "The structures were proposed by the potential PET-MAD (PET-MAD-S 1.6, learned from r²SCAN without spin), with D3(BJ) added. For binding, the whole precursor was dropped on the layer from up to 32 starts, and the lowest were briefly annealed with the layer. A reaction's own start counts as bound too, unless the potential's way in to it has a hump that would hinder it. A lower start behind such a hump is noted, or listed as a reaction if it binds by over 1.8 eV. Each search's energies count from the lowest, in DFT, of a few forms of the layer alone, among them any lower one that it had itself made. These reactions were searched, unless a note says otherwise: the sort that is fastest on the clean face and up to two others, at the roomiest places that the layer leaves, and the likeliest of a few sorts of attack on the inhibitor. For each, the precursor was lowered into the layer from up to 32 starts, held with its bonds half made, and annealed. The lowest structures were climbed to saddles, or scanned along those bonds. Where the top was low, the precursor was also drawn back out by stages, to look for a higher point on its way in. DFT then converged the best path's top and its products, but didn't follow the path between them. A saddle has a negative curvature in DFT along the reacting bonds, and may have soft unstable motions besides. Where none was reached, the top is a structure that springs held, without the springs' energy, which can lie above or below the true saddle. Where the way in has a top too, the values are for the one whose free energy at 500 K is estimated to be higher, and each rate takes whichever is higher by its own method and temperature. A second learned potential also annealed some of the best structures, and its structure is used where DFT found that clearly lower. A lower pose or path, or another reaction altogether, may exist.", "warnings": "The optimiser's points go through the program's interface for dynamics, which can warn of a trajectory's energy whenever the search jumps to an unrelated structure. A real change of electronic state at a given structure shows against its single point, and is then listed as a doubt.", "states": "All of these are r²SCAN+rVV10's, unless a key names another method. An atom's number is its place in the cell, and a bonded neighbour is any atom within about 1.3 times the sum of the covalent radii, which at a saddle can be a mere contact. Energies count from the surface before the step, with any arriving gas far away. Atoms' moments are Hirshfeld's. The dipole is the whole cell's, and is positive where its positive end is on top. The room above a site is the mean distance to the inhibitors' nearest heavy atom from points 1.5, 3 and 4.5 Å above it, each counted up to 6 Å. Positions are those of the precursor and the atoms that hold it, with the vacuum along +z.", "rates": "Rates are by transition-state theory, from each named method's energies on r²SCAN+rVV10's structures, with a value for each temperature. The spread is the range of the methods' logarithms. rev-vdW-DF2 and optB88-vdW are close kin, so their agreement shows little. Gases are ideal, with their translation, rigid rotation, symmetry number and spin. Estimated vibrations come from a rule of ours, which turns a gas's rigid motions into soft vibrations and is fitted to calculated ones, so their prefactors are only typical ones. On 919 calculated states, most of them outside that fit, it misses the free energy's thermal part by 12% on average (about 13-fold in a rate at 280 °C), and by far more with bulky ligands, so it's shifted to match a like calculated state where there is one. For a bulky precursor that is bonded or reacting on an insulator's layer, that shift instead comes from fits of ours to how tightly its structure is held, made on about 4,000 calculated states. With each face left out in turn, they miss those states' thermal part by 5% on average (about threefold in a rate at 250 °C). They're less sure in the most crowded states, and at a top that is no saddle. On a conductor's layer the same fits are used, and are less sure, since they were made on insulators. They're corrected there by half of their mean miss on the clean face, for that precursor or else for others. Every site is taken to cover 0.2 nm², to match the calculated one, to ignore its neighbours and to trap each molecule that strikes it while it's empty. Desorption follows from that by detailed balance. “At once” marks a constant over kT/h, about 10¹³ s⁻¹, where this theory fails and no spread is given. A reaction's rate is how fast an unreacted site is converted for good, if that were its only reaction. A product can fall back until its by-product leaves, or until a further step uses it up, which is assumed to take a second. Only the time that a site spends unreacted is counted, so a rate can exceed that step's. An H atom that splits off an arriving molecule on a metal is assumed not to return. The rate includes the wait for a molecule, so it can't exceed the collisions, and methods that all reach that limit may still differ on the barrier. Tunnelling, other conformers and a weakly bound molecule's free gliding are left out, so the spread isn't the whole error. These are single steps on an ideal face, and not rates of growth."}, "known_errors": ["This method's transition states missed our check against measurements: r²SCAN+rVV10 put 18 of 19, mostly of small molecules on silicon and metals, lower against the gas than experiments do, and was off by 0.38 eV on average (76% of their mean size, or 3.7 decades in a rate at 250 °C), and rev-vdW-DF2 by 0.30 eV (59%). A second check judged r²SCAN+rVV10's mean errors by pass marks that we fixed beforehand. Its measurements are mostly of small molecules, and its desorptions mostly of weakly bound ones, near 200 K. The 55 free-energy barriers to desorption from metals were 22% off, mostly too high, which passes, but is no better than guessing one value for all (rev-vdW-DF2 was 30% off, mostly too low, and misses). Without Au and Ag r²SCAN+rVV10's error is 32%, which would miss. The 31 on bare oxides and graphite were 18% off, which passes (rev-vdW-DF2 was 29% off, and misses). The 20 prefactors of desorption were 1.5 decades off, mostly too high, which only just passes, but is no better than guessing one value for all. The 16 free-energy barriers to a first reaction on metals were 26% off, mostly too low, which misses (rev-vdW-DF2 was 26% off, mostly too low, and misses). The 14 free-energy barriers to a layer's decomposition on metals were 51% off, mostly too high, which misses, and is no better than guessing one value for all (rev-vdW-DF2 was 50% off, and misses). The worst was four times too high, in a perfect layer that left its fragments no free site, and 3 more layers gave no value. The 10 chances that a precursor reacts at a collision were 4.2 decades off, too high in 8, which misses, and is no better than guessing one value for all (rev-vdW-DF2 was 4.0 decades off, too high in 8, and misses). About half of those references are our estimates from the dose that saturates a face, whereas the calculation is for its best site. The 12 chances that H₂ or CH₄ reacts at a collision with a metal were 1.6 decades off, too high in 12, which passes (rev-vdW-DF2 was 1.0 decades off, too high in 10, and passes). The 43 full layers' densities were 27% off, which misses. On metals the outcome was right for 42 of 43 molecules that react on heating, and 18 of 27 that leave whole, which misses. Another 5 of its slowest cases hadn't ended. No rate was checked for a precursor of Mo, Ru or Hf, on a native oxide, or for any precursor on a layer.", "The layer is one packing in a small periodic cell, on an ideal slab, and a missing molecule repeats in every cell. A real layer has a range of gaps, and boundaries and dirt, and can spread aside to make room. A co-reactant can also change it, as by hydrolysing a silane's remaining ligands. So these numbers don't say whether a real film grows. No barrier in a layer has been checked against a measurement.", "Forty cases on layers were searched again, from another seed and with twice the effort. In r²SCAN+rVV10, 76 bound states moved by 0.06 eV on average (5% of the binding), and three were lower by 0.2 to 0.9 eV. 126 reactions' tops moved by 0.15 eV (13% of their mean distance from the gas's level): 12 were lower by 0.2 to 1.3 eV, and 14 higher by 0.2 to 1.0. So the fastest rate at 250 °C moved over a hundredfold on 17 of 75 faces. Both searches share their potentials and their rules for sites, and can miss the same path.", "Outside the rates, energies are electronic ones, extrapolated to no smearing, with no zero-point, thermal or entropy terms and no spin–orbit coupling. They hold for this slab and coverage, and the slab's size wasn't varied for this case.", "These are calculated steps on ideal slabs, and no forecast of whether or where a film grows, even where the methods agree. A rule that we built on such steps called 22 of 50 published cases of selective deposition rightly (44%), where always saying “no selectivity” gets 25."], "on_the_full_layer": {"the_layer_alone": {"room_above_the_roomiest_site_Å": 2.6, "work_function_eV": 3.94, "dipole_e_Å": 0.75}, "binding": {"value": {"quantity": "adsorption energy of the whole precursor, which is negative where it binds", "eV": {"r²SCAN+rVV10": -1.03, "optB88-vdW": -1.19, "rev-vdW-DF2": -0.88}, "agreement": "The slab's 3 methods with dispersion agree on the sign, and span 0.31 eV, or 30% of r²SCAN+rVV10's value."}, "held_by": "no bond or hydrogen bond, going by distances", "shortest_distances_Å": {"its H to an inhibitor's O": 2.4}, "height_of_its_Ru_above_the_undisturbed_layer's_highest_heavy_atom_Å": 1.9, "bader_charge_of_the_bound_molecule_e": 0.01}, "reactions": [{"sort": "scission of one of its C–H bonds", "equation": "Ru(EtCp)₂ → C₁₄H₁₇Ru* + H*, by C–H scission"}, {"sort": "scission of its Ru–EtCp bond", "equation": "Ru(EtCp)₂ → Ru(EtCp)* + EtCp*"}, {"sort": "an attack at the O that anchors the inhibitor, with a ligand going to the face's Mo", "equation": "[C₂H₃O]* + Ru(EtCp)₂ → EtCp* + [C₂H₃O]Ru(EtCp)*", "outcome": "DFT converged a saddle. On the way in between the inhibitors, the potential found no hump that lay above both its own top of the reaction and a level 1.1 eV under the gas.", "doubts": ["Some of these results are doubtful; see the notes after them."], "values": [{"quantity": "energy of the saddle, from the layer and the gas apart", "eV": {"r²SCAN+rVV10": 2.25, "optB88-vdW": 1.87, "rev-vdW-DF2": 2.38}, "agreement": "The slab's 3 methods with dispersion agree on the sign, and span 0.51 eV, or 23% of r²SCAN+rVV10's value."}, {"quantity": "barrier, from the bound precursor to the saddle", "eV": {"r²SCAN+rVV10": 3.29, "optB88-vdW": 3.06, "rev-vdW-DF2": 3.26}, "agreement": "The slab's 3 methods with dispersion span 0.23 eV, or 7% of r²SCAN+rVV10's value."}, {"quantity": "reaction energy with all the products on the surface, from the layer and the gas apart", "eV": {"r²SCAN+rVV10": 1.32, "optB88-vdW": 0.89, "rev-vdW-DF2": 1.43}, "agreement": "The slab's 3 methods with dispersion agree on the sign, and span 0.54 eV, or 41% of r²SCAN+rVV10's value."}], "states": [{"state": "the reaction's top", "energy_eV": 2.25, "lengths_Å": {"Ru131–O105": 2.23, "Ru131–C132": 3.17, "Ru131–C133": 4.22, "Ru131–C136": 5.21, "Ru131–C137": 5.04, "Ru131–C138": 3.85, "C132–Mo70": 3.51}, "height_of_its_Ru_above_the_undisturbed_layer's_highest_heavy_atom_Å": -0.7, "bonded_neighbours_Å": {"Mo70": "O116 2.00, O123 2.07, 10 Mo at 2.66 to 3.14", "O105": "C104 1.39, Mo75 2.17, Mo80 2.29, Ru131 2.23", "Ru131": "C153 2.10, C154 2.13, C152 2.20, C148 2.31, C149 2.44, O105 2.23, Mo80 2.51, Mo85 2.98, Mo81 3.12", "C132": "H139 1.08, C138 1.40, C133 1.45", "C133": "C136 1.38, C132 1.45, C134 1.49", "C136": "H145 1.08, C133 1.38, C137 1.44", "C137": "H146 1.08, C138 1.39, C136 1.44", "C138": "H147 1.08, C137 1.39, C132 1.40"}, "bader_charges_e": {"Mo70": 0.64, "O105": -1.16, "Ru131": 0.35, "C132": -0.05, "C133": -0.03, "C136": -0.07, "C137": -0.05, "C138": -0.04}, "moments_muB": {"cell": 0.79, "Mo70": 0.0, "O105": 0.0, "Ru131": 0.0, "C132": 0.28, "C133": 0.14, "C136": 0.04, "C137": 0.28, "C138": -0.04}, "work_function_eV": 3.86, "dipole_e_Å": 0.82}, {"state": "the products on the surface", "energy_eV": 1.32, "lengths_Å": {"Ru131–O105": 2.28, "Ru131–C132": 5.33, "Ru131–C133": 6.25, "Ru131–C136": 7.4, "Ru131–C137": 7.34, "Ru131–C138": 6.1, "C132–Mo70": 4.97}, "height_of_its_Ru_above_the_undisturbed_layer's_highest_heavy_atom_Å": -0.9, "bonded_neighbours_Å": {"Mo70": "O116 2.00, O123 2.06, 10 Mo at 2.64 to 3.12", "O105": "C104 1.40, Mo75 2.19, Mo80 2.25, Ru131 2.28", "Ru131": "C152 2.16, C153 2.18, C149 2.22, C148 2.24, C154 2.25, O105 2.28, Mo80 2.43, Mo85 2.85, Mo81 2.97", "C132": "H139 1.08, C138 1.37, C133 1.44", "C133": "C136 1.43, C132 1.44, C134 1.49", "C136": "H145 1.08, C137 1.37, C133 1.43", "C137": "H146 1.08, C136 1.37, C138 1.46", "C138": "H147 1.08, C132 1.37, C137 1.46"}, "bader_charges_e": {"Mo70": 0.66, "O105": -1.14, "Ru131": 0.28, "C132": -0.06, "C133": -0.02, "C136": -0.05, "C137": -0.06, "C138": -0.06}, "moments_muB": {"cell": 0.93, "Mo70": 0.0, "O105": 0.0, "Ru131": 0.0, "C132": 0.03, "C133": 0.34, "C136": -0.01, "C137": 0.24, "C138": 0.2}, "work_function_eV": 3.96, "dipole_e_Å": 0.74}], "notes_on_the_results": {"doubts": ["Its saddle wasn't followed down to the reactants and the products.", "Its product has a C₇H₉ with no bond to the face or the layer. Whether that would stay wasn't calculated.", "The single point of the reaction's top lies 0.11 eV below the run that made its structure, so the two are probably in different electronic states."]}}], "rates": {"celsius": [150, 250, 350], "gas_pressure_Pa": 10, "log10_collisions_with_a_site_per_second": [4.2, 4.1, 4.1], "the_whole_molecule": {"vibrations": "estimated", "entropy_of_adsorption_J_per_mol_K_at_250_C_and_1_bar": -198, "desorption": {"log10_prefactor_per_second_at_250_C": 18.2, "arrhenius_activation_energy_eV_at_250_C": {"r²SCAN+rVV10": 0.92, "rev-vdW-DF2": 0.76, "optB88-vdW": 1.07}, "log10_rate_constant_per_second": {"r²SCAN+rVV10": [7.3, 9.4, 10.8], "rev-vdW-DF2": [9.1, 10.9, 12.0], "optB88-vdW": [5.4, 7.9, 9.5], "spread": [3.7, 3.0, 2.5]}}, "log10_share_of_sites_taken_if_it_did_not_react": {"r²SCAN+rVV10": [-3.1, -5.2, -6.7], "rev-vdW-DF2": [-4.9, -6.8, -8.0], "optB88-vdW": [-1.3, -3.8, -5.4], "spread": [3.6, 3.0, 2.6]}}, "reactions": [{"equation": "Ru(EtCp)₂ → C₁₄H₁₇Ru* + H*, by C–H scission"}, {"equation": "Ru(EtCp)₂ → Ru(EtCp)* + EtCp*"}, {"equation": "[C₂H₃O]* + Ru(EtCp)₂ → EtCp* + [C₂H₃O]Ru(EtCp)*, where the inhibitor's group is in square brackets", "note": "By r²SCAN+rVV10 at 250 °C its product mostly falls back, so its rate rests on the assumed further step, and would be higher if that is quicker.", "vibrations": "estimated", "over_its_transition_state_from_the_bound_molecule": {"log10_prefactor_per_second_at_250_C": 14.5, "log10_rate_constant_per_second": {"r²SCAN+rVV10": [-22.8, -15.7, -10.8], "rev-vdW-DF2": [-22.4, -15.4, -10.6], "optB88-vdW": [-20.1, -13.5, -9.0], "spread": [2.7, 2.2, 1.8]}}, "log10_rate_per_site_per_second_if_it_were_the_only_reaction": {"r²SCAN+rVV10": [-26.2, -23.0, -21.0], "rev-vdW-DF2": [-27.6, -24.0, -21.9], "optB88-vdW": [-21.5, -18.9, -17.6], "spread": [6.1, 5.1, 4.3]}}]}}, "on_the_layer_with_one_molecule_missing": {"the_layer_alone": {"room_above_the_roomiest_site_Å": 2.7, "work_function_eV": 4.01, "dipole_e_Å": 0.69}, "binding": {"doubts": ["Some of these results are doubtful; see the notes after them."], "value": {"quantity": "adsorption energy of the whole precursor, which is negative where it binds", "eV": {"r²SCAN+rVV10": -1.06, "optB88-vdW": -1.24, "rev-vdW-DF2": -0.92}, "agreement": "The slab's 3 methods with dispersion agree on the sign, and span 0.32 eV, or 30% of r²SCAN+rVV10's value."}, "held_by": "no bond or hydrogen bond, going by distances", "shortest_distances_Å": {"its H to the face's Mo": 3.04}, "height_of_its_Ru_above_the_undisturbed_layer's_highest_heavy_atom_Å": 2.4, "bader_charge_of_the_bound_molecule_e": 0.0, "notes_on_the_results": {"doubts": ["The search took the layer to a lower form. Relaxed alone in r²SCAN+rVV10, it lies 0.14 eV lower for the bound precursor, and that energy counts from it. No barrier to the layer's change was calculated."]}}, "reactions": [{"sort": "scission of one of its C–H bonds", "equation": "Ru(EtCp)₂ → C₁₄H₁₇Ru* + H*, by C–H scission"}], "not_searched": ["No further reaction was searched, since in the learned potential the precursor reacts freely with the face itself."], "rates": {"celsius": [150, 250, 350], "gas_pressure_Pa": 10, "log10_collisions_with_a_site_per_second": [4.2, 4.1, 4.1], "the_whole_molecule": {"vibrations": "estimated", "entropy_of_adsorption_J_per_mol_K_at_250_C_and_1_bar": -198, "desorption": {"log10_prefactor_per_second_at_250_C": 18.2, "arrhenius_activation_energy_eV_at_250_C": {"r²SCAN+rVV10": 0.95, "rev-vdW-DF2": 0.8, "optB88-vdW": 1.12}, "log10_rate_constant_per_second": {"r²SCAN+rVV10": [6.9, 9.1, 10.6], "rev-vdW-DF2": [8.7, 10.5, 11.7], "optB88-vdW": [4.8, 7.4, 9.1], "spread": [3.9, 3.1, 2.6]}}, "log10_share_of_sites_taken_if_it_did_not_react": {"r²SCAN+rVV10": [-2.7, -5.0, -6.5], "rev-vdW-DF2": [-4.5, -6.4, -7.6], "optB88-vdW": [-0.7, -3.3, -5.0], "spread": [3.8, 3.1, 2.6]}}, "reactions": [{"equation": "Ru(EtCp)₂ → C₁₄H₁₇Ru* + H*, by C–H scission"}]}}, "run_times": ["annealing of the layer with the learned potential PET-MAD and D3(BJ), 2 runs (123 to 130 atoms): 388 to 445 s each on 16 vCPUs (AMD EPYC).", "search for the precursor's poses on the layer with the learned potential PET-MAD and D3(BJ), 2 runs (156 to 163 atoms): 684 to 882 s each on 16 vCPUs (AMD EPYC).", "search for the precursor's reaction in the layer with the learned potential PET-MAD and D3(BJ), 4 runs (156 to 163 atoms): 1,474 to 3,435 s each on 16 vCPUs (AMD EPYC, Intel Xeon).", "r²SCAN+rVV10 relaxation of a molecule in the DFT code, with the learned potential PET-MAD choosing the steps, 2 runs (33 atoms): 48 to 336 s each on 16 vCPUs (AMD EPYC).", "r²SCAN+rVV10 single point of a molecule in the DFT code, with a search for lower electronic states (33 atoms): 36 s on 16 vCPUs (AMD EPYC).", "r²SCAN+rVV10 relaxation, with the learned potential PET-MAD choosing the steps, 20 runs (123 to 163 atoms): 78 to 1,968 s each on 16 vCPUs (AMD EPYC, Intel Xeon).", "anneals by molecular dynamics, and relaxations with a learned potential, and not DFT, 10 runs (156 to 163 atoms): 59 to 245 s each on one shared H100.", "r²SCAN+rVV10 single point, with a search for lower electronic states, 15 runs (123 to 163 atoms): 1,235 to 8,412 s each on 16 vCPUs (AMD EPYC, Intel Xeon).", "r²SCAN+rVV10 held relaxation, with the learned potential PET-MAD choosing the steps (163 atoms): 1,882 s on 16 vCPUs (Intel Xeon).", "r²SCAN+rVV10 search for a saddle in the DFT code, with the learned potential PET-MAD choosing the steps, 6 runs (156 to 163 atoms): 410 to 4,176 s each on 16 vCPUs (AMD EPYC, Intel Xeon).", "r²SCAN+rVV10 search for a saddle in the DFT code, with the learned potential PET-MAD choosing the steps, 2 runs (163 atoms): 836 to 7,115 s each on 32 vCPUs (AMD EPYC, Intel Xeon).", "r²SCAN+rVV10 single point, with a search for lower electronic states, 4 runs (163 atoms): 650 to 1,734 s each on 32 vCPUs (AMD EPYC, Intel Xeon).", "r²SCAN+rVV10 relaxation, with the learned potential PET-MAD choosing the steps, 2 runs (163 atoms): 1,795 to 2,632 s each on 32 vCPUs (Intel Xeon).", "rev-vdW-DF2 single point, with a search for lower electronic states, 11 runs (123 to 163 atoms): 611 to 2,962 s each on 16 vCPUs (AMD EPYC, Intel Xeon).", "optB88-vdW single point, with a search for lower electronic states, 11 runs (123 to 163 atoms): 571 to 2,611 s each on 16 vCPUs (AMD EPYC, Intel Xeon).", "rev-vdW-DF2 single point of a molecule in the DFT code, with a search for lower electronic states (33 atoms): 32 s on 16 vCPUs (AMD EPYC).", "optB88-vdW single point of a molecule in the DFT code, with a search for lower electronic states (33 atoms): 22 s on 16 vCPUs (AMD EPYC).", "rev-vdW-DF2 single point, with a search for lower electronic states, 4 runs (163 atoms): 409 to 993 s each on 32 vCPUs (AMD EPYC, Intel Xeon).", "optB88-vdW single point, with a search for lower electronic states, 4 runs (163 atoms): 508 to 653 s each on 32 vCPUs (AMD EPYC, Intel Xeon)."]}